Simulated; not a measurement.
{"subject": "A step of wet etching: the Ge–Ge bond of Ge(GeH₃)₂F–GeH₃, attacked in water by HO₂⁻, as an oxidant, with 3 further water molecules", "context": "The cluster is a free molecule that stands for one site of germanium, with no lattice to hold it. The etchant is met in the SC-1 clean. Clusters and etchants are crossed systematically, so this needn't be a workable etch, and one step's rate isn't a film's etch rate.", "cluster_smiles": "[F][Ge:1]([GeH3])([GeH3])[GeH3:2]", "etchant_smiles": "[O-:3][OH:4]", "numbered_atoms": "1 is the centre, 2 leaves it, and 3 or an atom like it attacks, and parts from 4. Protons on N, O, S and halogens are free to move, so the names are of the starting forms.", "total_charge": -1, "method": {"search": "A learned potential (OrbMol-v2), with a correction for the solvent that we fitted to DFT, searched at random for the complexes, intermediates and saddles, with protons passing directly or by way of the other molecules. It kept only paths on which the named etchant breaks the named bond, though a water may bind the centre too, and which leave the cluster's other bonds whole. So an attack by another of the molecules, on another bond or on a capping group may be faster. Most of that search ran on a quicker network that we taught to copy the potential, which then refined the lowest. All structures are closed shells, so no path by way of radicals, or of the solid's own electrons and holes, was searched.", "structures_and_vibrations": "B3LYP-D4 in PySCF, in a C-PCM continuum of water with SMD's radii (but at least 2 Å for metals), then converged the lowest candidates, followed each saddle downhill to both its ends by relaxations in short steps, and gave the vibrations, by differences of its forces. Its basis is def2-SVP on H to F, and def2-TZVP on heavier atoms without the main groups' f functions, with diffuse functions on N, chalcogens and halogens. Every structure, vibration and energy here is from DFT or beyond. ", "energies": "Final energies are single points by PySCF, in the def2-TZVPD basis with density fitting, in SMD's continuum of water at 25 °C, with SMD18's radii for Br and I and at least 2 Å for each metal. Elements past Kr have def2's scalar-relativistic core potentials, and there is no other relativity, no spin–orbit coupling and no counterpoise correction. The second continuum is C-PCM, with 1.2 times the van der Waals radii (1.32 Å for H, and at least 2.4 Å for metals) and no surface tensions. The values in a vacuum are on the same structures. There most ions with two or more negative charges don't bind their last electrons, which only the basis holds in. CCSD(T) is a composite estimate of its basis limit in a vacuum, with ωB97M-V's solvation energy added: Hartree–Fock in quadruple zeta, MP2's correlation extrapolated from triple and quadruple zeta (both by PySCF), and Psi4's DLPNO-CCSD(T) less its local MP2 in triple zeta, with its normal cut-offs, but for a tight one on pairs and looser ones on triples. The bases are jun-cc-pV(n+d)Z for H, B to F and Al to Cl, cc-pwCVnZ for the d block, and aug-cc-pwCVnZ less its highest diffuse shell for the heavier p block, with core potentials from Cu on. The d block's outer cores and the heavier p block's d shells are correlated, and other cores are frozen. On 14 small reactions of ours, the local approximation was 0.014 eV (0.6% of their mean size) from canonical CCSD(T) on average, and at most 0.04 eV (3%), and bound every complex a little too weakly.", "charges_and_bond_orders": "Charges, Wiberg's bond orders (both in intrinsic atomic orbitals) and frontier levels are ωB97M-V's in SMD. Atoms are numbered by their lines in that point's own structure, and angles are in degrees.", "free_energies": "A free energy adds to each method's energy the zero-point and thermal terms of a rigid rotor and harmonic oscillator, with Grimme's free-rotor entropy for soft modes, at 1 mol/L. Each state is the lowest arrangement that was found for it, with no symmetry number or entropy of conformers, so values are for one bond. Changes of conformer and of hydrogen bonds, the moves of protons away from an intermediate's centre or within the reactants' and products' complexes, and a metal's uptake of water are all taken to be fast.", "barriers_and_rates": "The barrier is the largest rise in free energy along the path, from the separate reactants, their complex, or any intermediate that is reached before that rise's top. B3LYP-D4, with estimated thermal terms, judges which minima off the path are so reached. But where such a minimum seemed deep enough to raise the barrier, and its way in lay within about 30 kJ/mol of that top, ωB97M-V at 25 °C settles it for all methods. Every method's barrier is along the path that is lowest by ωB97M-V, which needn't be its own lowest. Rates are Eyring's, with no tunnelling or recrossing. The continuum is that of pure water at 25 °C at every temperature, which is a rough stand-in for a hot or concentrated bath, and its own entropy is counted in the energy. Bringing molecules together costs a gas's entropy here, so a barrier from the separate reactants probably grows too fast with temperature, by roughly 15 kJ/mol in 100 K, and these rates give no reliable activation energy."}, "known_errors": "These calculations missed their check against measurements, in every method. On 31 measured rates of molecules in water, ωB97M-V's barriers are 13 kJ/mol (17%) off on average, which is over a hundredfold in rate. It orders 49 of 53 clearly different pairs of molecules' rates rightly, but its differences are about as far off as the measured ones are large. Against 19 etch rates of Si, Ge and their compounds, each taken as one site's barrier, it's 27 kJ/mol (30%) off, and orders only 16 of 21 clear pairs rightly, so it doesn't predict selectivities. Its 22 activation energies are 30 kJ/mol (51%) too low on average. No molecule tested an oxidation, fluoride's attack on Si, or any bond of Si or Ge but Si–O, and nothing tested HfO₂, ZrO₂, a low-k film or any III–V compound but AlN. For bonds of Ge, ωB97M-V rightly makes SiGe slower than Si in TMAH, but with a barrier 40 kJ/mol (46%) too high. That of Ge in H₂O₂ is 57 (83%) too high, which wrongly makes it slower than Si there, though it really etches far faster. In our oxidations by peroxides, ωB97M-V is on average 14 kJ/mol (about 12% of the barrier) above CCSD(T) at 100 highest saddles whose O–O is over 1.7 Å, by up to 49, but on average level with it at 292 shorter ones. So a barrier with a long O–O is probably too high, and its choice between two mechanisms with unlike O–O lengths is unreliable. The products' complex is the lowest oxidised form that was found, which may lie further steps beyond the last saddle. In our own tests, three new searches in place of the one, with an earlier and less thorough way of following them up, moved 102 barriers by 4 kJ/mol (6%) on average, 13 of them by over 10, and by at most 26. Converging and vibrating the structures again in a triple-zeta basis on every atom moved 21 smaller cases' barriers by 1.2 kJ/mol (1.4%) on average, and by at most 4. The forces leave out the grid's response. Adding it, on a finer grid, moved 34 structures' free energies by 0.3 kJ/mol on average (0.4% of a typical barrier), and by at most 3.", "separate_reactants": {"about": "The zero of every level is the cluster alone at 1 mol/L, and the etchant together with its waters at 1 mol/L, each in the continuum. The etchant's waters are arranged as in a further search, for forms with fewer hydrogen bonds, whose softer vibrations lower the free energy. ", "cluster": {"centre": "Ge2", "centre's_charge": 0.51, "centre's_neighbours": [{"atoms": "Ge2–Ge5", "group": "GeH₃, which leaves", "length_ang": 2.447, "bond_order": 0.96, "charge": 0.28}, {"atoms": "Ge2–F1", "group": "F", "length_ang": 1.838, "bond_order": 0.57, "charge": -0.61, "hydrogen_bonds_accepted": 0, "angle_from_the_leaving_atom": 104}, {"atoms": "Ge2–Ge3", "group": "GeH₃", "length_ang": 2.446, "bond_order": 0.96, "charge": 0.28, "angle_from_the_leaving_atom": 114}, {"atoms": "Ge2–Ge4", "group": "GeH₃", "length_ang": 2.446, "bond_order": 0.96, "charge": 0.28, "angle_from_the_leaving_atom": 115}], "highest_filled_eV": -9.252, "lowest_empty_eV": 0.927}, "etchant_with_its_waters": {"molecules": "HO₂⁻ + 3 H₂O", "highest_filled_eV": -8.871, "imaginary_modes_counted_as_real_per_cm": ["54i"]}}, "mechanism": "oxidation in several steps", "lowest_path_found": [{"point": "the reactants' complex", "molecules": "Ge₄H₉F + HO₂⁻ + 3 H₂O", "free_energy_at_25_C_kJ_per_mol": {"ωB97M-V": 29.0, "PBE0-D3(BJ)": 33.2, "r²SCAN-D4": 29.4, "LC-ωPBE-D3(BJ)": 32.1, "ωB97M-V in C-PCM": 25.3}, "energy_without_thermal_terms_by_ωB97M-V_kJ_per_mol": -37.4, "centre": "Ge2", "centre's_charge": 0.49, "centre's_neighbours": [{"atoms": "Ge2–Ge5", "group": "GeH₃, which leaves", "length_ang": 2.44, "bond_order": 0.96, "charge": 0.28}, {"atoms": "Ge2–F1", "group": "F", "length_ang": 1.884, "bond_order": 0.49, "charge": -0.65, "hydrogen_bonds_accepted": 0, "angle_from_the_leaving_atom": 100}, {"atoms": "Ge2–Ge3", "group": "GeH₃", "length_ang": 2.443, "bond_order": 0.96, "charge": 0.28, "angle_from_the_leaving_atom": 117}, {"atoms": "Ge2–Ge4", "group": "GeH₃", "length_ang": 2.442, "bond_order": 0.96, "charge": 0.28, "angle_from_the_leaving_atom": 117}]}, {"point": "held point 1", "what": "No lower saddle was found for this part, in which Ge2–O7 forms. In its place this is the structure relaxed with Ge2–O7 held apart, from which DFT falls to the bonded side when it's let go.", "force_left_on_that_bond_eV_per_ang": 0.07, "free_energy_at_25_C_kJ_per_mol": {"ωB97M-V": 28.9, "PBE0-D3(BJ)": 33.5, "r²SCAN-D4": 29.2, "LC-ωPBE-D3(BJ)": 31.7, "ωB97M-V in C-PCM": 36.6}, "energy_without_thermal_terms_by_ωB97M-V_kJ_per_mol": -34.5, "note": "By ωB97M-V, with the thermal terms, it lies under a neighbouring minimum, and so is no barrier from that side.", "centre": "Ge2", "centre's_charge": 0.49, "centre's_neighbours": [{"atoms": "Ge2–Ge5", "group": "GeH₃, which leaves", "length_ang": 2.447, "bond_order": 0.96, "charge": 0.27}, {"atoms": "Ge2–F1", "group": "F", "length_ang": 1.847, "bond_order": 0.55, "charge": -0.62, "hydrogen_bonds_accepted": 0, "angle_from_the_leaving_atom": 101}, {"atoms": "Ge2–Ge3", "group": "GeH₃", "length_ang": 2.447, "bond_order": 0.96, "charge": 0.28, "angle_from_the_leaving_atom": 119}, {"atoms": "Ge2–Ge4", "group": "GeH₃", "length_ang": 2.448, "bond_order": 0.96, "charge": 0.27, "angle_from_the_leaving_atom": 113}, {"atoms": "Ge2–O7", "group": "O(O)", "length_ang": 3.458, "bond_order": 0, "charge": -0.56, "hydrogen_bonds_accepted": 3, "angle_from_the_leaving_atom": 84}]}, {"point": "intermediate 1", "what": "an adduct", "molecules": "Ge₄H₁₀O₂F⁻ + 3 H₂O", "free_energy_at_25_C_kJ_per_mol": {"ωB97M-V": 3.9, "PBE0-D3(BJ)": 12.3, "r²SCAN-D4": 2.9, "LC-ωPBE-D3(BJ)": 10.9, "ωB97M-V in C-PCM": -6.0}, "energy_without_thermal_terms_by_ωB97M-V_kJ_per_mol": -72.7, "centre": "Ge2", "centre's_charge": 0.48, "centre's_neighbours": [{"atoms": "Ge2–Ge5", "group": "GeH₃, which leaves", "length_ang": 2.439, "bond_order": 0.95, "charge": 0.27}, {"atoms": "Ge2–F1", "group": "F", "length_ang": 2.169, "bond_order": 0.25, "charge": -0.7, "hydrogen_bonds_accepted": 1, "angle_from_the_leaving_atom": 84}, {"atoms": "Ge2–Ge3", "group": "GeH₃", "length_ang": 2.438, "bond_order": 0.95, "charge": 0.26, "angle_from_the_leaving_atom": 119}, {"atoms": "Ge2–Ge4", "group": "GeH₃", "length_ang": 2.439, "bond_order": 0.96, "charge": 0.27, "angle_from_the_leaving_atom": 119}, {"atoms": "Ge2–O6", "group": "O(O)", "length_ang": 1.999, "bond_order": 0.48, "charge": -0.53, "hydrogen_bonds_accepted": 1, "angle_from_the_leaving_atom": 91}]}, {"point": "saddle 1", "what": "Between the two ends of its descents, Ge5–O7 forms, Ge2–Ge5 breaks and O6–O7 breaks.", "unstable_mode_per_cm": "481i", "that_mode_mostly_changes": ["O6–O7", "Ge5–O7"], "free_energy_at_25_C_kJ_per_mol": {"ωB97M-V": 89.6, "PBE0-D3(BJ)": 77.2, "r²SCAN-D4": 40.1, "LC-ωPBE-D3(BJ)": 119.1, "ωB97M-V in C-PCM": 78.5}, "energy_without_thermal_terms_by_ωB97M-V_kJ_per_mol": 16.1, "centre": "Ge2", "centre's_charge": 0.69, "centre's_neighbours": [{"atoms": "Ge2–Ge5", "group": "GeH₃, which leaves", "length_ang": 2.622, "bond_order": 0.62, "charge": 0.17}, {"atoms": "Ge2–F1", "group": "F", "length_ang": 1.939, "bond_order": 0.4, "charge": -0.63, "hydrogen_bonds_accepted": 1, "angle_from_the_leaving_atom": 157}, {"atoms": "Ge2–Ge3", "group": "GeH₃", "length_ang": 2.456, "bond_order": 0.92, "charge": 0.23, "angle_from_the_leaving_atom": 100}, {"atoms": "Ge2–Ge4", "group": "GeH₃", "length_ang": 2.453, "bond_order": 0.93, "charge": 0.25, "angle_from_the_leaving_atom": 98}, {"atoms": "Ge2–O7", "group": "O(O)", "length_ang": 1.879, "bond_order": 0.63, "charge": -0.53, "hydrogen_bonds_accepted": 1, "angle_from_the_leaving_atom": 66}], "other_changing_bonds": [{"atoms": "Ge5–O7", "length_ang": 2.541, "bond_order": 0.2}, {"atoms": "O6–O7", "length_ang": 1.69, "bond_order": 0.74}]}, {"point": "the products' complex", "molecules": "Ge₄H₁₀O₂F⁻ + 3 H₂O", "free_energy_at_25_C_kJ_per_mol": {"ωB97M-V": -359.6, "PBE0-D3(BJ)": -335.2, "r²SCAN-D4": -351.0, "LC-ωPBE-D3(BJ)": -353.0, "ωB97M-V in C-PCM": -366.4}, "energy_without_thermal_terms_by_ωB97M-V_kJ_per_mol": -437.4, "centre": "Ge2", "centre's_charge": 0.94, "centre's_neighbours": [{"atoms": "Ge2–Ge5", "group": "GeH₃(O), which leaves", "length_ang": 3.249, "bond_order": 0, "charge": 0.81}, {"atoms": "Ge2–F1", "group": "F", "length_ang": 2.186, "bond_order": 0.23, "charge": -0.68, "hydrogen_bonds_accepted": 1}, {"atoms": "Ge2–Ge3", "group": "GeH₃", "length_ang": 2.436, "bond_order": 0.93, "charge": 0.25}, {"atoms": "Ge2–Ge4", "group": "GeH₃", "length_ang": 2.438, "bond_order": 0.93, "charge": 0.25}, {"atoms": "Ge2–O6", "group": "OH", "length_ang": 1.92, "bond_order": 0.58, "charge": -0.88, "hydrogen_bonds_accepted": 1}, {"atoms": "Ge2–O7", "group": "O(Ge)", "length_ang": 1.831, "bond_order": 0.71, "charge": -0.91, "hydrogen_bonds_accepted": 1}]}], "barrier": {"at_25_C_kJ_per_mol": {"ωB97M-V": 89.6, "PBE0-D3(BJ)": 77.2, "r²SCAN-D4": 40.1, "LC-ωPBE-D3(BJ)": 119.1, "ωB97M-V in C-PCM": 84.5}, "range_over_the_methods_kJ_per_mol": 79.0, "that_range_as_percent_of_ωB97M-V's_barrier": 88, "by_ωB97M-V_it_runs": "from the separate reactants to saddle 1", "its_parts_by_ωB97M-V_kJ_per_mol": {"energy_in_a_vacuum": -67.9, "the_continuum": 84.0, "zero_point_energy": 9.4, "thermal_enthalpy": -3.3, "minus_T_times_entropy": 67.5}, "the_same_rise_by_the_structures'_B3LYP-D4_kJ_per_mol": 79.4}, "rates": [{"celsius": 25, "barrier_by_ωB97M-V_kJ_per_mol": 89.6, "log10_of_the_rate_per_second_with_1_mol_per_L_of_etchant": {"ωB97M-V": -2.9, "PBE0-D3(BJ)": -0.7, "r²SCAN-D4": 5.8, "LC-ωPBE-D3(BJ)": -8.1, "ωB97M-V in C-PCM": -2.0}, "log10_of_the_dilute_rate_constant_from_the_separate_reactants_by_ωB97M-V_L_per_mol_s": -2.9}, {"celsius": 80, "barrier_by_ωB97M-V_kJ_per_mol": 101.3, "log10_of_the_rate_per_second_with_1_mol_per_L_of_etchant": {"ωB97M-V": -2.1, "PBE0-D3(BJ)": -0.3, "r²SCAN-D4": 5.2, "LC-ωPBE-D3(BJ)": -6.5, "ωB97M-V in C-PCM": -0.5}}], "net_reaction": {"about": "That bond's reaction with the neutral reagent, between separate molecules in the continuum with no explicit water, each at 1 mol/L but for water, which is pure. The path's own products may differ from these, as by taking up water. Against eight measured equilibria, ωB97M-V's net reactions are 28 kJ/mol (109%) too favourable for the four in which HF replaces a borate's OH, and 6 (47%) off on average for the rest.", "smiles": "OO + [F][Ge]([GeH3])([GeH3])[GeH3] >> O + [F][Ge]([GeH3])([GeH3])[O][GeH3]", "free_energy_at_25_C_kJ_per_mol": {"ωB97M-V": -366.3, "PBE0-D3(BJ)": -349.1, "r²SCAN-D4": -360.2, "LC-ωPBE-D3(BJ)": -363.7, "CCSD(T)": -371.9, "ωB97M-V in C-PCM": -361.5}, "energy_without_thermal_terms_by_ωB97M-V_kJ_per_mol": -378.4}, "starts_in_the_search": 8009, "series": ["Ge–GeH₃, with F or GeH₃ on the centre, in which what changes is the number of GeH₃ groups on the centre", "MF with three M′H₃ groups, one of which leaves, in which what changes is the elements M and M′", "Ge(GeH₃)₂F–GeH₃ with each etchant"], "structures_ang": {"the separate cluster": ["F 1.249 -1.883 0.340", "Ge 0.244 -0.369 0.066", "Ge -1.740 -1.193 -1.103", "Ge 1.712 1.050 -1.282", "Ge -0.183 0.462 2.327", "H -2.492 -2.213 -0.225", "H -1.338 -1.865 -2.431", "H -2.669 0.000 -1.400", "H 3.012 1.353 -0.511", "H 2.061 0.346 -2.608", "H 0.983 2.373 -1.587", "H 1.146 0.768 3.044", "H -1.016 1.755 2.228", "H -0.970 -0.585 3.141"], "the reactants' complex": ["F 0.252 0.201 -3.674", "Ge 0.129 -0.424 -1.901", "Ge -1.849 0.864 -1.270", "Ge 2.315 0.302 -1.090", "Ge -0.179 -2.807 -2.323", "O 0.019 0.721 2.062", "O 1.311 0.626 2.740", "O -0.151 3.253 1.344", "O -0.048 -1.359 0.533", "O -1.752 0.189 3.936", "H -1.532 2.374 -1.351", "H -2.981 0.564 -2.277", "H -2.345 0.534 0.148", "H 3.186 0.772 -2.276", "H 3.034 -0.861 -0.377", "H 2.177 1.473 -0.096", "H -0.085 -3.103 -3.835", "H 0.904 -3.626 -1.592", "H -1.562 -3.267 -1.818", "H 1.941 0.847 2.032", "H -0.514 3.250 0.446", "H -0.100 2.279 1.597", "H 0.754 -1.864 0.733", "H -0.015 -0.544 1.149", "H -1.846 -0.774 3.938", "H -1.063 0.378 3.224"], "held point 1": ["F 1.144 2.975 -2.094", "Ge 0.508 1.602 -1.036", "Ge 1.352 -0.351 -2.245", "Ge 1.551 2.115 1.118", "Ge -1.895 2.061 -1.083", "O -1.282 -0.557 1.894", "O -0.438 -1.137 0.850", "O -0.815 -3.739 1.299", "O -2.025 -1.536 -1.230", "O 1.905 -1.598 1.967", "H 2.798 -0.045 -2.691", "H 0.492 -0.613 -3.497", "H 1.356 -1.603 -1.354", "H 1.827 3.632 1.174", "H 0.610 1.736 2.277", "H 2.887 1.363 1.287", "H -2.526 1.578 -2.403", "H -2.088 3.588 -0.969", "H -2.604 1.381 0.102", "H -1.203 0.397 1.721", "H -0.142 -3.984 1.950", "H -0.665 -2.760 1.139", "H -1.435 -1.347 -0.437", "H -2.801 -0.973 -1.100", "H 2.464 -0.820 1.828", "H 1.025 -1.368 1.535"], "intermediate 1": ["F 1.285 -1.980 1.303", "Ge 0.360 -0.138 0.629", "Ge -0.132 -1.453 -1.365", "Ge 2.571 0.868 0.854", "Ge -1.033 -0.406 2.613", "O -0.611 1.539 0.142", "O -0.042 2.115 -1.069", "O -2.218 1.871 -2.787", "O -3.180 0.923 -0.392", "O 3.530 -2.739 0.227", "H -0.948 -0.695 -2.433", "H 1.179 -1.934 -2.026", "H -0.936 -2.710 -0.965", "H 3.208 0.461 2.200", "H 3.520 0.392 -0.269", "H 2.512 2.411 0.802", "H -1.863 -1.703 2.505", "H -2.014 0.768 2.828", "H -0.146 -0.519 3.873", "H -0.772 2.006 -1.729", "H -2.075 1.111 -3.372", "H -2.745 1.510 -2.034", "H -3.760 1.520 0.102", "H -2.256 1.159 -0.106", "H 2.669 -2.443 0.633", "H 3.897 -1.933 -0.164"], "saddle 1": ["F -0.763 0.775 -1.722", "Ge -0.929 -0.465 -0.240", "Ge -1.576 1.298 1.341", "Ge -2.667 -1.737 -1.415", "Ge -0.200 -2.337 1.445", "O 1.806 -0.418 -1.710", "O 0.867 -0.988 -0.425", "O 2.315 0.482 1.534", "O 2.895 1.922 -0.807", "O 0.432 3.174 -1.277", "H -2.447 0.680 2.457", "H -0.334 1.929 2.007", "H -2.384 2.423 0.658", "H -2.020 -2.568 -2.544", "H -3.716 -0.795 -2.044", "H -3.387 -2.704 -0.453", "H -1.485 -2.528 2.311", "H 0.949 -2.086 2.450", "H 0.065 -3.711 0.778", "H 2.469 -1.128 -1.671", "H 1.624 0.894 2.075", "H 1.814 -0.072 0.891", "H 2.557 1.095 -1.238", "H 2.835 1.672 0.139", "H -0.061 2.344 -1.453", "H 1.341 2.850 -1.088"], "the products' complex": ["F -1.969 -0.271 0.555", "Ge -0.249 -0.343 -0.792", "Ge -0.490 2.081 -0.772", "Ge -1.660 -1.970 -1.933", "Ge -0.082 -1.686 2.162", "O 1.299 -0.376 -1.927", "O 0.659 -1.015 0.650", "O 2.787 0.647 1.266", "O 3.210 1.420 -1.419", "O -2.733 1.411 2.381", "H -1.943 2.483 -1.096", "H -0.143 2.614 0.633", "H 0.441 2.770 -1.794", "H -0.953 -2.582 -3.165", "H -2.963 -1.298 -2.415", "H -2.036 -3.117 -0.973", "H -0.594 -0.547 3.058", "H 1.122 -2.383 2.832", "H -1.171 -2.712 1.817", "H 1.629 -1.278 -2.061", "H 2.033 0.042 1.073", "H 3.019 1.004 0.382", "H 2.792 2.277 -1.594", "H 2.508 0.749 -1.653", "H -2.093 1.307 3.100", "H -2.422 0.772 1.683"]}, "run_times": ["search by a learned potential (OrbMol-v2) plus a model of solvation (26 atoms): 878 s on 32 vCPUs (AMD EPYC).", "convergence of saddles, with the descents to their ends, by B3LYP-D4 in C-PCM water, in PySCF, 2 runs (26 atoms): 949 to 1,080 s each on 16 vCPUs (AMD EPYC, Intel Xeon).", "relaxation of the lowest candidates by B3LYP-D4 in C-PCM water, in PySCF, 3 runs (26 atoms): 781 to 852 s each on 16 vCPUs (AMD EPYC).", "vibrations by B3LYP-D4 in C-PCM water, in PySCF, 5 runs (26 atoms): 720 to 869 s each on 32 vCPUs (AMD EPYC, Intel Xeon).", "search by a learned potential (OrbMol-v2) plus a model of solvation, 3 runs (12 to 15 atoms): 25 to 329 s each on 16 vCPUs (AMD EPYC, Intel Xeon).", "relaxation of the lowest candidates by B3LYP-D4 in C-PCM water, in PySCF, 2 runs (14 to 15 atoms): 65 to 295 s each on 8 vCPUs (AMD EPYC).", "vibrations by B3LYP-D4 in C-PCM water, in PySCF, 2 runs (14 to 15 atoms): 234 to 294 s each on 16 vCPUs (Intel Xeon).", "relaxation of the lowest candidates by B3LYP-D4 in C-PCM water, in PySCF, 3 runs (3 to 12 atoms): 17 to 139 s each on 4 vCPUs (AMD EPYC).", "vibrations by B3LYP-D4 in C-PCM water, in PySCF, 3 runs (3 to 12 atoms): 7 to 170 s each on 4 vCPUs (AMD EPYC).", "search by a learned potential (OrbMol-v2) plus a model of solvation, 2 runs (3 to 4 atoms): 10 to 60 s each on 4 vCPUs (AMD EPYC).", "def2-TZVPD single points in PySCF, in four functionals in SMD water, and in ωB97M-V also in C-PCM and a vacuum, 5 runs (26 atoms): 586 to 949 s each on 8 vCPUs (AMD EPYC, Intel Xeon).", "def2-TZVPD single points in PySCF, in four functionals in SMD water, and in ωB97M-V also in C-PCM and a vacuum, 5 runs (3 to 15 atoms): 18 to 375 s each on 4 vCPUs (AMD EPYC, Intel Xeon)."]}